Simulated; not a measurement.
{"formula": "BaSi2O5", "space_group": "C2/c", "property": "infrared spectrum", "method": {"name": "r²SCAN, from the harmonic vibrations at Γ and the Born charges", "program": "dft", "known_error": "In our tests of r²SCAN on 200 measured infrared and Raman lines of 41 crystals, half of the frequencies were within 1.6% and nine in ten within 7%, soft ones worst, but no intensity was compared with a measurement."}, "notes": ["By symmetry, the optical modes are 34Ag + 35Bg, seen in Raman spectra alone; and 36Au + 36Bu, seen in infrared spectra alone.", "Only a few kinds of bond are examined in naming a mode's motion, so it may also stretch others.", "The lines are at their harmonic, transverse frequencies. Stability away from Γ wasn't calculated. Intensities are areas, averaged over directions and for a mole of the formula as it's written. A relative one has the largest as 100, and is null where symmetry forbids the line. Brackets give the direction of the field that is absorbed. Only the main shares of the kinetic energy are given.", "The remaining notes are on the crystal's structure and ground state.", "The gap in r²SCAN is typically 20 to 30% too narrow, by our tests."], "caution": "Some of these results are doubtful; see the notes after them.", "structure": {"cell": {"a": 23.231, "b": 4.657, "c": 13.655, "beta": 97.53}, "sites": [["Ba", "4a", 0, 0, 0], ["Ba", "8f", 0.1638, 0.4523, 0.4362], ["Si", "8f", 0.0664, 0.1069, 0.7711], ["Si", "8f", 0.1022, 0.4116, 0.1504], ["Si", "8f", 0.237, 0.3758, 0.1795], ["O", "4e", 0, 0.77, 0.25], ["O", "8f", 0.0705, 0.4665, 0.5498], ["O", "8f", 0.0693, 0.1217, 0.1807], ["O", "8f", 0.0864, 0.0064, 0.3789], ["O", "8f", 0.1077, 0.3792, 0.7476], ["O", "8f", 0.1687, 0.322, 0.1355], ["O", "8f", 0.2297, 0.0072, 0.9061], ["O", "8f", 0.2369, 0.4354, 0.7806]], "relaxed_in": "r²SCAN", "starting_structure": "a measured one from the Crystallography Open Database"}, "values": {"infrared_active_lines": 72, "strongest_line_cm-1": 1000, "its_intensity_km_per_mol": 643, "total_intensity_km_per_mol": 5399, "highest_polar_longitudinal_frequency_cm-1": 1182, "lines": [{"frequency_cm-1": 38, "symmetry": "Au (∥ b)", "relative_intensity": 0, "raman_active": false, "kinetic_energy": "O 44%, Ba 40%, Si 17%"}, {"frequency_cm-1": 51, "symmetry": "Ag", "relative_intensity": null, "raman_active": true, "kinetic_energy": "Ba 63%, O 26%"}, {"frequency_cm-1": 52, "symmetry": "Bu (⊥ b)", "relative_intensity": 0, "raman_active": false, "kinetic_energy": "Ba 63%, O 29%"}, {"frequency_cm-1": 53, "symmetry": "Bg", "relative_intensity": null, "raman_active": true, "kinetic_energy": "O 45%, Ba 36%, Si 18%"}, {"frequency_cm-1": 56, "symmetry": "Bu (⊥ b)", "relative_intensity": 0, "raman_active": false, "kinetic_energy": "Ba 91%"}, {"frequency_cm-1": 60, "symmetry": "Bg", "relative_intensity": null, "raman_active": true, "kinetic_energy": "Ba 71%, O 18%"}, {"frequency_cm-1": 65, "symmetry": "Au (∥ b)", "relative_intensity": 0, "raman_active": false, "kinetic_energy": "Ba 95%"}, {"frequency_cm-1": 68, "symmetry": "Bu (⊥ b)", "relative_intensity": 0, "raman_active": false, "kinetic_energy": "Ba 70%, O 23%"}, {"frequency_cm-1": 71, "symmetry": "Ag", "relative_intensity": null, "raman_active": true, "kinetic_energy": "O 53%, Ba 27%, Si 20%"}, {"frequency_cm-1": 75, "symmetry": "Au (∥ b)", "relative_intensity": 0, "raman_active": false, "kinetic_energy": "Ba 52%, O 39%"}, {"frequency_cm-1": 77, "symmetry": "Bg", "relative_intensity": null, "raman_active": true, "kinetic_energy": "O 44%, Ba 37%, Si 20%"}, {"frequency_cm-1": 78, "symmetry": "Au (∥ b)", "relative_intensity": 2, "raman_active": false, "kinetic_energy": "Ba 46%, O 43%"}, {"frequency_cm-1": 81, "symmetry": "Ag", "relative_intensity": null, "raman_active": true, "kinetic_energy": "Ba 52%, O 32%, Si 16%"}, {"frequency_cm-1": 82, "symmetry": "Bu (⊥ b)", "relative_intensity": 0, "raman_active": false, "kinetic_energy": "O 54%, Ba 26%, Si 20%"}, {"frequency_cm-1": 86, "symmetry": "Ag", "relative_intensity": null, "raman_active": true, "kinetic_energy": "O 50%, Ba 41%"}, {"frequency_cm-1": 87, "symmetry": "Au (∥ b)", "relative_intensity": 7, "raman_active": false, "kinetic_energy": "Ba 62%, O 23%"}, {"frequency_cm-1": 90, "symmetry": "Bu (⊥ b)", "relative_intensity": 8, "raman_active": false, "kinetic_energy": "Ba 41%, O 40%, Si 19%"}, {"frequency_cm-1": 92, "symmetry": "Ag", "relative_intensity": null, "raman_active": true, "kinetic_energy": "O 45%, Ba 29%, Si 26%"}, {"frequency_cm-1": 95, "symmetry": "Bg", "relative_intensity": null, "raman_active": true, "kinetic_energy": "Ba 78%, O 16%"}, {"frequency_cm-1": 97, "symmetry": "Au (∥ b)", "relative_intensity": 4, "raman_active": false, "kinetic_energy": "Ba 70%, O 20%"}, {"frequency_cm-1": 97, "symmetry": "Bg", "relative_intensity": null, "raman_active": true, "kinetic_energy": "O 46%, Si 29%, Ba 25%"}, {"frequency_cm-1": 111, "symmetry": "Bu (⊥ b)", "relative_intensity": 0, "raman_active": false, "kinetic_energy": "Ba 62%, O 32%"}, {"frequency_cm-1": 112, "symmetry": "Ag", "relative_intensity": null, "raman_active": true, "kinetic_energy": "Ba 62%, O 34%"}, {"frequency_cm-1": 113, "symmetry": "Bu (⊥ b)", "relative_intensity": 6, "raman_active": false, "kinetic_energy": "O 66%, Si 18%, Ba 16%"}, {"frequency_cm-1": 113, "symmetry": "Au (∥ b)", "relative_intensity": 0, "raman_active": false, "kinetic_energy": "Ba 71%, O 26%"}, {"frequency_cm-1": 117, "symmetry": "Bg", "relative_intensity": null, "raman_active": true, "kinetic_energy": "O 55%, Ba 23%, Si 21%"}, {"frequency_cm-1": 119, "symmetry": "Bg", "relative_intensity": null, "raman_active": true, "kinetic_energy": "O 65%, Si 33%"}, {"frequency_cm-1": 124, "symmetry": "Bu (⊥ b)", "relative_intensity": 6, "raman_active": false, "kinetic_energy": "Ba 50%, O 36%"}, {"frequency_cm-1": 131, "symmetry": "Au (∥ b)", "relative_intensity": 0, "raman_active": false, "kinetic_energy": "Ba 71%, O 23%"}, {"frequency_cm-1": 135, "symmetry": "Bu (⊥ b)", "relative_intensity": 8, "raman_active": false, "kinetic_energy": "Ba 49%, O 41%"}, {"frequency_cm-1": 148, "symmetry": "Bg", "relative_intensity": null, "raman_active": true, "kinetic_energy": "O 66%, Ba 22%"}, {"frequency_cm-1": 149, "symmetry": "Au (∥ b)", "relative_intensity": 0, "raman_active": false, "kinetic_energy": "O 63%, Si 23%"}, {"frequency_cm-1": 151, "symmetry": "Ag", "relative_intensity": null, "raman_active": true, "kinetic_energy": "O 57%, Si 25%, Ba 18%"}, {"frequency_cm-1": 163, "symmetry": "Bg", "relative_intensity": null, "raman_active": true, "kinetic_energy": "O 80%, Si 18%"}, {"frequency_cm-1": 168, "symmetry": "Bu (⊥ b)", "relative_intensity": 7, "raman_active": false, "kinetic_energy": "O 69%, Ba 16%, Si 15%"}, {"frequency_cm-1": 173, "symmetry": "Au (∥ b)", "relative_intensity": 0, "raman_active": false, "kinetic_energy": "O 84%"}, {"frequency_cm-1": 184, "symmetry": "Au (∥ b)", "relative_intensity": 0, "raman_active": false, "kinetic_energy": "O 66%, Si 21%"}, {"frequency_cm-1": 187, "symmetry": "Ag", "relative_intensity": null, "raman_active": true, "kinetic_energy": "O 87%"}, {"frequency_cm-1": 188, "symmetry": "Bu (⊥ b)", "relative_intensity": 5, "raman_active": false, "kinetic_energy": "O 86%"}, {"frequency_cm-1": 189, "symmetry": "Bg", "relative_intensity": null, "raman_active": true, "kinetic_energy": "O 92%"}, {"frequency_cm-1": 192, "symmetry": "Ag", "relative_intensity": null, "raman_active": true, "kinetic_energy": "O 74%, Si 25%"}, {"frequency_cm-1": 205, "symmetry": "Au (∥ b)", "relative_intensity": 2, "raman_active": false, "kinetic_energy": "O 86%"}, {"frequency_cm-1": 217, "symmetry": "Ag", "relative_intensity": null, "raman_active": true, "kinetic_energy": "O 87%"}, {"frequency_cm-1": 219, "symmetry": "Bg", "relative_intensity": null, "raman_active": true, "kinetic_energy": "O 79%, Si 20%"}, {"frequency_cm-1": 220, "symmetry": "Bu (⊥ b)", "relative_intensity": 2, "raman_active": false, "kinetic_energy": "O 80%, Si 18%"}, {"frequency_cm-1": 222, "symmetry": "Au (∥ b)", "relative_intensity": 0, "raman_active": false, "kinetic_energy": "O 88%"}, {"frequency_cm-1": 233, "symmetry": "Ag", "relative_intensity": null, "raman_active": true, "kinetic_energy": "O 85%"}, {"frequency_cm-1": 251, "symmetry": "Bu (⊥ b)", "relative_intensity": 2, "raman_active": false, "kinetic_energy": "O 94%"}, {"frequency_cm-1": 259, "symmetry": "Ag", "relative_intensity": null, "raman_active": true, "kinetic_energy": "O 85%"}, {"frequency_cm-1": 265, "symmetry": "Au (∥ b)", "relative_intensity": 4, "raman_active": false, "kinetic_energy": "O 85%"}, {"frequency_cm-1": 267, "symmetry": "Bg", "relative_intensity": null, "raman_active": true, "kinetic_energy": "O 94%"}, {"frequency_cm-1": 272, "symmetry": "Bu (⊥ b)", "relative_intensity": 2, "raman_active": false, "kinetic_energy": "O 84%"}, {"frequency_cm-1": 281, "symmetry": "Au (∥ b)", "relative_intensity": 4, "raman_active": false, "kinetic_energy": "O 89%"}, {"frequency_cm-1": 287, "symmetry": "Ag", "relative_intensity": null, "raman_active": true, "kinetic_energy": "O 93%"}, {"frequency_cm-1": 287, "symmetry": "Bg", "relative_intensity": null, "raman_active": true, "kinetic_energy": "O 87%"}, {"frequency_cm-1": 293, "symmetry": "Bu (⊥ b)", "relative_intensity": 0, "raman_active": false, "kinetic_energy": "O 85%"}, {"frequency_cm-1": 302, "symmetry": "Ag", "relative_intensity": null, "raman_active": true, "kinetic_energy": "O 91%"}, {"frequency_cm-1": 305, "symmetry": "Bg", "relative_intensity": null, "raman_active": true, "kinetic_energy": "O 83%, Si 17%"}, {"frequency_cm-1": 305, "symmetry": "Au (∥ b)", "relative_intensity": 0, "raman_active": false, "kinetic_energy": "O 86%"}, {"frequency_cm-1": 315, "symmetry": "Ag", "relative_intensity": null, "raman_active": true, "kinetic_energy": "O 79%, Si 21%"}, {"frequency_cm-1": 316, "symmetry": "Au (∥ b)", "relative_intensity": 1, "raman_active": false, "kinetic_energy": "O 85%"}, {"frequency_cm-1": 319, "symmetry": "Bg", "relative_intensity": null, "raman_active": true, "kinetic_energy": "O 87%"}, {"frequency_cm-1": 319, "symmetry": "Bu (⊥ b)", "relative_intensity": 0, "raman_active": false, "kinetic_energy": "O 81%, Si 19%"}, {"frequency_cm-1": 359, "symmetry": "Bu (⊥ b)", "relative_intensity": 6, "raman_active": false, "kinetic_energy": "O 88%"}, {"frequency_cm-1": 369, "symmetry": "Bg", "relative_intensity": null, "raman_active": true, "kinetic_energy": "O 88%"}, {"frequency_cm-1": 371, "symmetry": "Au (∥ b)", "relative_intensity": 8, "raman_active": false, "kinetic_energy": "O 82%, Si 17%"}, {"frequency_cm-1": 376, "symmetry": "Ag", "relative_intensity": null, "raman_active": true, "kinetic_energy": "O 85%, Si 15%"}, {"frequency_cm-1": 392, "symmetry": "Bg", "relative_intensity": null, "raman_active": true, "kinetic_energy": "O 80%, Si 20%"}, {"frequency_cm-1": 395, "symmetry": "Bu (⊥ b)", "relative_intensity": 3, "raman_active": false, "kinetic_energy": "O 80%, Si 20%"}, {"frequency_cm-1": 399, "symmetry": "Au (∥ b)", "relative_intensity": 0, "raman_active": false, "kinetic_energy": "O 82%, Si 18%"}, {"frequency_cm-1": 401, "symmetry": "Ag", "relative_intensity": null, "raman_active": true, "kinetic_energy": "O 78%, Si 22%"}, {"frequency_cm-1": 412, "symmetry": "Au (∥ b)", "relative_intensity": 0, "raman_active": false, "kinetic_energy": "O 62%, Si 38%"}, {"frequency_cm-1": 416, "symmetry": "Bg", "relative_intensity": null, "raman_active": true, "kinetic_energy": "O 57%, Si 43%"}, {"frequency_cm-1": 419, "symmetry": "Bu (⊥ b)", "relative_intensity": 2, "raman_active": false, "kinetic_energy": "O 57%, Si 42%"}, {"frequency_cm-1": 423, "symmetry": "Ag", "relative_intensity": null, "raman_active": true, "kinetic_energy": "O 67%, Si 32%"}, {"frequency_cm-1": 429, "symmetry": "Bu (⊥ b)", "relative_intensity": 0, "raman_active": false, "kinetic_energy": "O 91%"}, {"frequency_cm-1": 429, "symmetry": "Bg", "relative_intensity": null, "raman_active": true, "kinetic_energy": "O 91%"}, {"frequency_cm-1": 448, "symmetry": "Bu (⊥ b)", "relative_intensity": 60, "raman_active": false, "kinetic_energy": "O 63%, Si 37%"}, {"frequency_cm-1": 450, "symmetry": "Bg", "relative_intensity": null, "raman_active": true, "kinetic_energy": "O 63%, Si 36%"}, {"frequency_cm-1": 456, "symmetry": "Au (∥ b)", "relative_intensity": 15, "raman_active": false, "kinetic_energy": "O 59%, Si 41%"}, {"frequency_cm-1": 459, "symmetry": "Ag", "relative_intensity": null, "raman_active": true, "kinetic_energy": "O 61%, Si 39%"}, {"frequency_cm-1": 465, "symmetry": "Ag", "relative_intensity": null, "raman_active": true, "kinetic_energy": "O 84%, Si 16%"}, {"frequency_cm-1": 465, "symmetry": "Au (∥ b)", "relative_intensity": 5, "raman_active": false, "kinetic_energy": "O 85%"}, {"frequency_cm-1": 478, "symmetry": "Au (∥ b)", "relative_intensity": 19, "raman_active": false, "kinetic_energy": "O 65%, Si 35%"}, {"frequency_cm-1": 478, "symmetry": "Bu (⊥ b)", "relative_intensity": 3, "raman_active": false, "kinetic_energy": "O 82%, Si 18%"}, {"frequency_cm-1": 478, "symmetry": "Ag", "relative_intensity": null, "raman_active": true, "kinetic_energy": "O 66%, Si 34%"}, {"frequency_cm-1": 479, "symmetry": "Bg", "relative_intensity": null, "raman_active": true, "kinetic_energy": "O 82%, Si 18%"}, {"frequency_cm-1": 497, "symmetry": "Ag", "relative_intensity": null, "raman_active": true, "kinetic_energy": "O 70%, Si 30%"}, {"frequency_cm-1": 500, "symmetry": "Bu (⊥ b)", "relative_intensity": 1, "raman_active": false, "kinetic_energy": "O 65%, Si 35%"}, {"frequency_cm-1": 501, "symmetry": "Au (∥ b)", "relative_intensity": 2, "raman_active": false, "kinetic_energy": "O 71%, Si 29%"}, {"frequency_cm-1": 502, "symmetry": "Bg", "relative_intensity": null, "raman_active": true, "kinetic_energy": "O 66%, Si 34%"}, {"frequency_cm-1": 515, "symmetry": "Bu (⊥ b)", "relative_intensity": 17, "raman_active": false, "kinetic_energy": "O 68%, Si 32%"}, {"frequency_cm-1": 527, "symmetry": "Bg", "relative_intensity": null, "raman_active": true, "kinetic_energy": "O 68%, Si 32%"}, {"frequency_cm-1": 530, "symmetry": "Ag", "relative_intensity": null, "raman_active": true, "kinetic_energy": "O 76%, Si 24%"}, {"frequency_cm-1": 531, "symmetry": "Au (∥ b)", "relative_intensity": 22, "raman_active": false, "kinetic_energy": "O 75%, Si 25%"}, {"frequency_cm-1": 574, "symmetry": "Au (∥ b)", "relative_intensity": 0, "raman_active": false, "kinetic_energy": "O 57%, Si 43%"}, {"frequency_cm-1": 579, "symmetry": "Ag", "relative_intensity": null, "raman_active": true, "kinetic_energy": "O 57%, Si 43%"}, {"frequency_cm-1": 588, "symmetry": "Bu (⊥ b)", "relative_intensity": 4, "raman_active": false, "kinetic_energy": "O 59%, Si 41%"}, {"frequency_cm-1": 592, "symmetry": "Bg", "relative_intensity": null, "raman_active": true, "kinetic_energy": "O 61%, Si 39%"}, {"frequency_cm-1": 700, "symmetry": "Bu (⊥ b)", "relative_intensity": 15, "raman_active": false, "kinetic_energy": "Si 65%, O 35%"}, {"frequency_cm-1": 707, "symmetry": "Bg", "relative_intensity": null, "raman_active": true, "kinetic_energy": "Si 66%, O 34%"}, {"frequency_cm-1": 707, "symmetry": "Ag", "relative_intensity": null, "raman_active": true, "kinetic_energy": "Si 63%, O 37%"}, {"frequency_cm-1": 711, "symmetry": "Au (∥ b)", "relative_intensity": 1, "raman_active": false, "kinetic_energy": "Si 63%, O 37%"}, {"frequency_cm-1": 746, "symmetry": "Ag", "relative_intensity": null, "raman_active": true, "kinetic_energy": "Si 82%, O 18%", "motion": "stretches Si–O"}, {"frequency_cm-1": 748, "symmetry": "Au (∥ b)", "relative_intensity": 2, "raman_active": false, "kinetic_energy": "Si 81%, O 19%", "motion": "stretches Si–O"}, {"frequency_cm-1": 757, "symmetry": "Bu (⊥ b)", "relative_intensity": 14, "raman_active": false, "kinetic_energy": "Si 73%, O 27%", "motion": "stretches Si–O"}, {"frequency_cm-1": 761, "symmetry": "Bg", "relative_intensity": null, "raman_active": true, "kinetic_energy": "Si 71%, O 29%", "motion": "stretches Si–O"}, {"frequency_cm-1": 786, "symmetry": "Bu (⊥ b)", "relative_intensity": 20, "raman_active": false, "kinetic_energy": "Si 68%, O 32%", "motion": "stretches Si–O"}, {"frequency_cm-1": 793, "symmetry": "Au (∥ b)", "relative_intensity": 0, "raman_active": false, "kinetic_energy": "Si 68%, O 32%", "motion": "stretches Si–O"}, {"frequency_cm-1": 793, "symmetry": "Ag", "relative_intensity": null, "raman_active": true, "kinetic_energy": "Si 67%, O 33%", "motion": "stretches Si–O"}, {"frequency_cm-1": 796, "symmetry": "Bg", "relative_intensity": null, "raman_active": true, "kinetic_energy": "Si 64%, O 36%", "motion": "stretches Si–O"}, {"frequency_cm-1": 966, "symmetry": "Bu (⊥ b)", "relative_intensity": 51, "raman_active": false, "kinetic_energy": "O 82%, Si 18%", "motion": "stretches Si–O"}, {"frequency_cm-1": 968, "symmetry": "Bg", "relative_intensity": null, "raman_active": true, "kinetic_energy": "O 82%, Si 18%", "motion": "stretches Si–O"}, {"frequency_cm-1": 976, "symmetry": "Au (∥ b)", "relative_intensity": 39, "raman_active": false, "kinetic_energy": "O 77%, Si 23%", "motion": "stretches Si–O"}, {"frequency_cm-1": 978, "symmetry": "Ag", "relative_intensity": null, "raman_active": true, "kinetic_energy": "O 78%, Si 22%", "motion": "stretches Si–O"}, {"frequency_cm-1": 989, "symmetry": "Ag", "relative_intensity": null, "raman_active": true, "kinetic_energy": "O 78%, Si 22%", "motion": "stretches Si–O"}, {"frequency_cm-1": 989, "symmetry": "Au (∥ b)", "relative_intensity": 97, "raman_active": false, "kinetic_energy": "O 78%, Si 22%", "motion": "stretches Si–O"}, {"frequency_cm-1": 992, "symmetry": "Bu (⊥ b)", "relative_intensity": 12, "raman_active": false, "kinetic_energy": "O 77%, Si 23%", "motion": "stretches Si–O"}, {"frequency_cm-1": 997, "symmetry": "Bg", "relative_intensity": null, "raman_active": true, "kinetic_energy": "O 79%, Si 21%", "motion": "stretches Si–O"}, {"frequency_cm-1": 1000, "symmetry": "Bu (⊥ b)", "relative_intensity": 100, "raman_active": false, "kinetic_energy": "O 78%, Si 22%", "motion": "stretches Si–O"}, {"frequency_cm-1": 1003, "symmetry": "Bg", "relative_intensity": null, "raman_active": true, "kinetic_energy": "O 82%, Si 18%", "motion": "stretches Si–O"}, {"frequency_cm-1": 1021, "symmetry": "Bu (⊥ b)", "relative_intensity": 42, "raman_active": false, "kinetic_energy": "O 71%, Si 29%", "motion": "stretches Si–O"}, {"frequency_cm-1": 1022, "symmetry": "Bg", "relative_intensity": null, "raman_active": true, "kinetic_energy": "O 76%, Si 24%", "motion": "stretches Si–O"}, {"frequency_cm-1": 1027, "symmetry": "Au (∥ b)", "relative_intensity": 11, "raman_active": false, "kinetic_energy": "O 67%, Si 33%", "motion": "stretches Si–O"}, {"frequency_cm-1": 1028, "symmetry": "Ag", "relative_intensity": null, "raman_active": true, "kinetic_energy": "O 69%, Si 31%", "motion": "stretches Si–O"}, {"frequency_cm-1": 1031, "symmetry": "Au (∥ b)", "relative_intensity": 1, "raman_active": false, "kinetic_energy": "O 68%, Si 32%", "motion": "stretches Si–O"}, {"frequency_cm-1": 1045, "symmetry": "Ag", "relative_intensity": null, "raman_active": true, "kinetic_energy": "O 60%, Si 39%", "motion": "stretches Si–O"}, {"frequency_cm-1": 1048, "symmetry": "Bg", "relative_intensity": null, "raman_active": true, "kinetic_energy": "O 66%, Si 34%", "motion": "stretches Si–O"}, {"frequency_cm-1": 1051, "symmetry": "Bu (⊥ b)", "relative_intensity": 23, "raman_active": false, "kinetic_energy": "O 61%, Si 39%", "motion": "stretches Si–O"}, {"frequency_cm-1": 1079, "symmetry": "Bu (⊥ b)", "relative_intensity": 23, "raman_active": false, "kinetic_energy": "O 74%, Si 26%", "motion": "stretches Si–O"}, {"frequency_cm-1": 1079, "symmetry": "Bg", "relative_intensity": null, "raman_active": true, "kinetic_energy": "O 73%, Si 27%", "motion": "stretches Si–O"}, {"frequency_cm-1": 1082, "symmetry": "Ag", "relative_intensity": null, "raman_active": true, "kinetic_energy": "O 59%, Si 41%", "motion": "stretches Si–O"}, {"frequency_cm-1": 1083, "symmetry": "Au (∥ b)", "relative_intensity": 15, "raman_active": false, "kinetic_energy": "O 60%, Si 40%", "motion": "stretches Si–O"}, {"frequency_cm-1": 1084, "symmetry": "Au (∥ b)", "relative_intensity": 0, "raman_active": false, "kinetic_energy": "O 70%, Si 30%", "motion": "stretches Si–O"}, {"frequency_cm-1": 1084, "symmetry": "Ag", "relative_intensity": null, "raman_active": true, "kinetic_energy": "O 74%, Si 26%", "motion": "stretches Si–O"}, {"frequency_cm-1": 1097, "symmetry": "Bu (⊥ b)", "relative_intensity": 36, "raman_active": false, "kinetic_energy": "O 74%, Si 26%", "motion": "stretches Si–O"}, {"frequency_cm-1": 1102, "symmetry": "Ag", "relative_intensity": null, "raman_active": true, "kinetic_energy": "O 72%, Si 28%", "motion": "stretches Si–O"}, {"frequency_cm-1": 1113, "symmetry": "Au (∥ b)", "relative_intensity": 4, "raman_active": false, "kinetic_energy": "O 70%, Si 30%", "motion": "stretches Si–O"}, {"frequency_cm-1": 1113, "symmetry": "Bu (⊥ b)", "relative_intensity": 90, "raman_active": false, "kinetic_energy": "O 71%, Si 29%", "motion": "stretches Si–O"}, {"frequency_cm-1": 1122, "symmetry": "Bg", "relative_intensity": null, "raman_active": true, "kinetic_energy": "O 69%, Si 31%", "motion": "stretches Si–O"}, {"frequency_cm-1": 1182, "symmetry": "Bg", "relative_intensity": null, "raman_active": true, "kinetic_energy": "O 61%, Si 39%", "motion": "stretches Si–O"}]}, "ground_state": {"method": "r²SCAN", "program": "dft", "energy_above_hull_meV_per_atom": 0, "magnetic_order": "none"}, "notes_on_the_results": {"notes": ["The second strongest line, at 989 cm⁻¹, is 97% as strong as the strongest, so a small error could make them change places.", "The Born charges, as means over directions and each element's atoms, are 2.62 for Ba, 3.12 for Si and −1.77 for O. A line's dipole needn't follow from the mean Born charges, since their principal values run from −2.94 to −1.02 for O."]}, "run_times": {"this_property": ["r²SCAN DFPT Γ-point phonons, permittivity and Born charges with their ground state (48 atoms, 15 k-points, further k-points of its own for the field's response): 2.3 min on 16 vCPUs (AMD EPYC)."]}}